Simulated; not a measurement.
{"formula": "Sr3In9Ge2", "space_group": "Immm", "property": "plasma frequency and Fermi velocity", "method": {"name": "r²SCAN", "program": "The DFT code and BoltzTraP2 26.3.1", "known_error": "In our tests on 28 metals, its plasma frequencies missed the measured ones by 13% in the median and were mostly too high, most of all in the magnets Fe and FeSn, at 1.7 and 2.6 times the measured."}, "notes": ["BoltzTraP2 interpolated the bands from 14478 irreducible k-points. The sums over the Fermi surface are at 300 K, without spin–orbit coupling. The plasma frequency is Drude's, unscreened. All electrons are taken to have one mean free path λ, which isn't calculated. Correlations that make electrons heavier are left out."], "values": {"plasma_frequency_eV": 3.83, "rms_fermi_velocity_1e5_m_per_s": 6.75, "resistivity_times_mean_free_path_1e-16_ohm_m2": 24.2, "lowest_plasma_frequency_eV": 3.25, "highest_plasma_frequency_eV": 4.6, "resistivity_times_mean_free_path_along_best_axis_1e-16_ohm_m2": 17.8, "resistivity_times_mean_free_path_along_worst_axis_1e-16_ohm_m2": 31.0}, "structure": {"cell": {"a": 5.122, "b": 10.896, "c": 13.735}, "sites": [["Sr", "2a", 0, 0, 0], ["Sr", "4i", 0, 0, 0.3139], ["In", "2d", 0.5, 0, 0.5], ["In", "8l", 0, 0.2748, 0.1416], ["In", "8l", 0, 0.3681, 0.3461], ["Ge", "4h", 0, 0.1978, 0.5]], "relaxed_in": "r²SCAN", "starting_structure": "a calculated one from the Alexandria database"}, "ground_state": {"method": "r²SCAN", "program": "dft", "energy_above_hull_meV_per_atom": 72, "magnetic_order": "none"}, "notes_on_the_results": {"notes": ["The plasma frequency is 4.60 eV along a, 3.51 along c and 3.25 along b, with a root mean square of 3.83. On their own k-mesh, these sums have 0.34 states per eV and atom at the Fermi level.", "The resistivity times λ is 17.8 × 10⁻¹⁶ Ω m² along a, 28.3 along c and 31.0 along b, with a harmonic mean of 24.2."]}, "run_times": {"this_property": ["r²SCAN single point with band energies, 21 runs (14 atoms, 135 k-points): from 14 s (bands at 54 k-points) to 2.3 min (bands at 2,068 k-points) on 16 vCPUs (AMD EPYC), summing to 29 min.", "BoltzTraP2, band interpolation and Boltzmann transport, 5 runs (14 atoms, 6 bands): from 5 s (54 irreducible k-points) to 33 s (1,976 irreducible k-points) on 4 vCPUs (AMD EPYC), summing to 59 s.", "BoltzTraP2, band interpolation and Boltzmann transport, 2 runs (14 atoms, 6 bands): 86 s (4,978 irreducible k-points) and 12 min (14,478 irreducible k-points) on 32 vCPUs (AMD EPYC).", "Together these used 15 vCPU-hours."]}}